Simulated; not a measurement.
{"material": "Au₃In₂ with Co on 4 of 12 Au sites and Al on 2 of 8 In sites", "family": "alloyed compounds of solder joints and wire bonds", "design": {"compound": "Au3In2", "pad_additive": "Co", "pad_percent": 30, "solder_additive": "Al", "solder_percent": 30}, "method": "r²SCAN with PAW at 550 eV and 0.25 eV of Methfessel–Paxton smearing, on a k-mesh that stands for a block about 54 Å wide (80 Å for cells of up to eight atoms). The cell and atoms are relaxed within their starting symmetry, from a measured structure or a listed one that a learned potential may have relaxed. Additives sit where the learned potential PET-MAD, by relaxing candidates, finds them lowest. The elements and rivals were relaxed beforehand in the same way. Where a crystal has no moments and its bands overlap by under 0.4 eV, its gap is given too, in r²SCAN and HSE06, without spin–orbit coupling.", "check_against_measurements": {"summary": "For plain compounds the change of volume passed its check against diffraction, where differences between two missed by 1.6 percentage points (root mean square, 106 crystals), or 2.1 for those of Fe and Co (19). So did an additive's effect on it in alloys without Fe or Co, missing by 0.8 in 10 series. The heat was compared with calorimetry on 52 crystals, and on 11 additions, whose effects it missed by 3.7 kJ for each mole of atoms, against a bar of 2.5, and the energy above rivals is unchecked.", "properties": {"change of volume": {"bar": "missed, with an error in an additive's effect of 1.01 percentage points in alloys with Fe or Co, the only ones that missed, against a bar of 1 and 1.7 for predicting no change", "least_change_taken_as_resolved": "2.2 percentage points"}, "heat of reaction": {"bar": "missed, with an error in a change of 11 kJ for each mole of atoms, against a bar of 8 and 27 for predicting no change", "least_change_taken_as_resolved": "11.1 kJ/mol of atoms"}}}, "no_result": "The electrons did not reach self-consistency.", "run_times": ["search of arrangements with the learned potential PET-MAD (20 atoms): 141 s on 16 vCPUs (AMD EPYC).", "a step, with no result: 1,258 s on 16 vCPUs (Intel Xeon)."]}